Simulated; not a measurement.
{"formula": "Cs4Rb2BiSb", "space_group": "P-6m2", "property": "refractive index and optical absorption", "method": {"name": "r²SCAN with spin–orbit coupling, by independent particles, with the shift that would give HSE06's gap without the coupling, and without excitons, local fields or phonons", "program": "dft", "known_error": "In our tests it missed 15 measured gaps of compounds of Tl, Pb or Bi by 0.4 eV on average, mostly too low, and eight refractive indices were 4% too high."}, "notes": ["Each transition is smeared by 0.1 eV, which limits how well an onset is placed.", "The remaining notes are on the crystal's structure and ground state.", "The ground state's two gaps alone don't show whether spin–orbit coupling has inverted the bands.", "Without spin–orbit coupling, the gap in r²SCAN+rVV10 of a compound of Pb, Bi or Po can be far wider than the real one, as it is in PbTe and Bi₂Te₃.", "With spin–orbit coupling a gap in r²SCAN+rVV10 is usually too narrow, unless the bands are inverted, so it needn't be nearer the real one than the gap without."], "caution": "Some of these results are doubtful; see the notes after them.", "structure": {"cell": {"a": 6.412, "c": 11.832}, "sites": [["Cs", "2g", 0, 0, 0.336], ["Cs", "2h", "1/3", "2/3", 0.1677], ["Rb", "1e", "2/3", "1/3", 0], ["Rb", "1f", "2/3", "1/3", 0.5], ["Bi", "1a", 0, 0, 0], ["Sb", "1d", "1/3", "2/3", 0.5]], "relaxed_in": "r²SCAN+rVV10", "starting_structure": "a calculated one from the Open Quantum Materials Database"}, "values": {"refractive_index_at_long_wavelengths": 2.76, "electronic_permittivity": 7.61, "refractive_index_at_589_nm": 2.01, "refractive_index_at_589_nm_by_polarisation": {"across c": 1.96, "along c": 2.1}, "birefringence_at_long_wavelengths": 0.079, "birefringence_at_589_nm": 0.138, "abbe_number": null, "onset_of_direct_absorption_at_1_per_μm_eV": 0.64, "onset_above_band_gap_eV": 0.33, "onset_of_direct_absorption_at_10_per_μm_eV": 1.36, "direct_absorption_at_589_nm_per_μm": 21, "efficiency_of_an_ideal_solar_cell_0.5_μm_thick_by_direct_absorption_percent": 4.9}, "ground_state": {"method": "r²SCAN+rVV10", "program": "dft", "energy_above_hull_meV_per_atom": 16, "magnetic_order": "none"}, "notes_on_the_results": {"notes": ["Every transition is moved up by 0.16 eV, which without the coupling would make the least direct gap 0.73 eV, as in HSE06. The coupling narrows r²SCAN's least direct gap by 0.31 eV, to 0.26 eV, which the shift makes 0.42 eV. It narrows r²SCAN's band gap by 0.19 eV, and the same change turns the 0.50 eV in HSE06 into 0.31 eV.", "The absorption at 589 nm is rough: near that height above the edge, a sum on this k-mesh without the coupling is up to 40% off the converged absorption. The absorption that is given below without the coupling is the converged one.", "Some polarisation reaches 1 per μm at 0.60 eV, and at 0.77 eV all of them do, a spread of 0.18 eV. By axis, it is first reached at 0.77 eV across c and 0.60 eV along c.", "Up to 7 eV, the mean ε₂, smoothed by 0.1 eV, has peaks of 6.2 at 1.6 eV and 7.1 at 3.0 eV.", "Light of 589 nm lies above the direct gap, so the index there is the real part of a complex one, which we haven't tested and which can change fast with the wavelength. The mean index rises by 0.0488 from 656 to 486 nm, for an Abbe number of 20.4, which doesn't count, since the crystal absorbs at or near those wavelengths.", "Sunlight (AM1.5G) offers 68.8 mA/cm² above the band gap of 0.31 eV, of which a film 500 nm thick on a mirror, with no reflection at its front, absorbs 61.1 by direct transitions. With only the radiative loss of a perfect absorber with that gap, a film's efficiency would be 4.9%.", "Without the coupling, by the same functional and shift, absorption would reach 1 per μm at 0.90 eV, which is 0.40 eV above its band gap of 0.50 eV; the spread between polarisations would be 0.26 eV; at 589 nm the absorption would be 26 per μm and the index 2.15; a film's efficiency would be 11.6%.", "The coupling could be strong enough here to have inverted the bands, which this crystal's symmetry wouldn't show. If it has, this isn't an ordinary insulator's spectrum."]}, "run_times": {"this_property": ["r²SCAN single point, 2 runs (8 atoms): 12 s (32 k-points) and 20 s (144 k-points) on 4 vCPUs (Intel Xeon).", "r²SCAN single point with band energies, 2 runs (8 atoms, 75 k-points): 23 s (bands at 18 k-points) and 35 s (bands at 56 k-points) on 4 vCPUs (Intel Xeon).", "HSE06 single point with band energies, 2 runs (8 atoms, 75 k-points): 25 s (bands at 5 k-points) and 79 s (bands at 3 k-points) on 16 vCPUs.", "r²SCAN+SOC single point with band energies (8 atoms, 75 k-points, with a search for the band edges over many further k-points): 21 s on 16 vCPUs (Intel Xeon).", "r²SCAN+SOC ground state and band symmetries (8 atoms, 4×4×4 k-mesh): 89 s on 16 vCPUs (Intel Xeon).", "r²SCAN+SOC single point with independent-particle optics (8 atoms, 75 k-points, 4,800-point k-mesh for the optics, 220 bands): 9.5 min on 16 vCPUs (Intel Xeon).", "r²SCAN single point with independent-particle optics (8 atoms, 75 k-points, 4,800-point k-mesh for the optics, 110 bands): 2.5 min on 16 vCPUs (Intel Xeon).", "r²SCAN single point with independent-particle optics (8 atoms, 108 k-points, 110 bands, k·p interpolation between the k-points): 89 s on 4 vCPUs (Intel Xeon).", "Together these used 4.4 vCPU-hours."]}}